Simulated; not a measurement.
{"formula": "Sc2NbFe9", "space_group": "R-3m", "property": "magnetic ground state among collinear orders", "method": {"name": "r²SCAN", "program": "dft", "known_error": "On metals of V to Ni other than oxides and halides in our tests, it told rightly whether a magnet has a net moment or is an antiferromagnet in 82 of 96, made strong magnets' net moments 14% too large on average, and gave moments to 13 of 22 that have no magnetic order. Its competing phases and elements may have used any of our builds. Put on one zero, their energies agreed within 0.13 meV per atom in nine of ten, but about one magnetic run in fifty ended in another state."}, "notes": ["The moments are spins alone, and a site's is that within a sphere whose radius is about 0.4 of its atom's shortest bond.", "A label such as Fe1 counts that element's sites, in the structure's order.", "Moments that are too large can reverse the polarisation's sign, as they do in iron.", "r²SCAN puts the magnetic metals Cr, Fe and Co too low in energy beside many of their compounds, so one that has been made can seem unstable, most of all where that element is among its competing phases.", "In our tests r²SCAN made most magnetic metals' net moments too large, a few by over half. A weak moment can be several times too large, and even a large one may not be real."], "caution": "Some of these results are doubtful; see the notes after them.", "values": {"magnetic_order": "ferrimagnetic", "kind_of_order_is_decided_in_this_method": true, "net_moment_μB_per_formula_unit": 18.0, "magnetisation_T": 1.26, "site_moments_μB": {"Sc": -0.59, "Nb": -1.09, "Fe1": 2.39, "Fe2": 2.57, "Fe3": 2.54}, "spin_polarisation_at_fermi_level_percent": -24, "list_of_orders": [{"order": "the ground state's order (spins opposed in none of the Fe2–Fe3 pairs at 2.43 Å, none at 2.44 Å, none of the Fe1–Fe3 pairs at 2.46 Å, all of the Fe2–Nb pairs at 2.83 Å and none of the Fe1–Fe2 pairs at 3.99 Å)", "energy_meV_per_magnetic_atom": 0}, {"order": "spins opposed in none of the Fe2–Fe3 pairs at 2.43 Å, none at 2.44 Å, half of the Fe1–Fe3 pairs at 2.46 Å, all of the Fe2–Nb pairs at 2.83 Å and half of the Fe1–Fe2 pairs at 3.99 Å", "energy_meV_per_magnetic_atom": 80}, {"order": "spins opposed in half of the Fe2–Fe3 pairs at 2.43 Å, half at 2.44 Å, half of the Fe1–Fe3 pairs at 2.46 Å, all of the Fe2–Nb pairs at 2.83 Å and none of the Fe1–Fe2 pairs at 3.99 Å (0.3 μB on Nb)", "energy_meV_per_magnetic_atom": 155}, {"order": "spins opposed in all of the Fe2–Fe3 pairs at 2.43 Å, all at 2.44 Å, none of the Fe1–Fe3 pairs at 2.46 Å, none of the Fe2–Nb pairs at 2.83 Å and all of the Fe1–Fe2 pairs at 3.99 Å (0.3 μB on Nb)", "energy_meV_per_magnetic_atom": 172}]}, "structure": {"cell": {"a": 4.905, "c": 23.915}, "sites": [["Sc", "6c", 0, 0, 0.1422], ["Nb", "3a", 0, 0, 0], ["Fe", "3b", 0, 0, 0.5], ["Fe", "6c", 0, 0, 0.333], ["Fe", "18h", 0.1661, 0.8339, 0.2505]], "relaxed_in": "r²SCAN", "starting_structure": "a calculated one from the Alexandria database"}, "ground_state": {"method": "r²SCAN", "program": "dft", "energy_above_hull_meV_per_atom": 103}, "notes_on_the_results": {"notes": ["By their coarse meshes of k-points, the list's energies can be several meV off.", "The polarisation is averaged over about 0.1 eV, and is negative since it favours the minority spin.", "This is the lowest state found from 89 collinear starts. The list's distances and energies, per Fe, are from rougher runs with fewer k-points, on the structure relaxed from parallel spins. Some spins of a parallel start turned over by themselves, so there is no relaxed parallel state to compare with. The list leaves out further states, from +155 up."]}}